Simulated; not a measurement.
{"material": "NiAl(110) on LiF(001) (rock salt structure)", "family": "metal films on oxides and halides", "design": {"metal": "NiAl(110)", "substrate": "LiF(001)"}, "interface": "NiAl(110) on LiF(001) (rock salt structure)", "metal_structure": "caesium chloride", "model": "A clean film on a clean face, at 0 K. It is strained to a common cell with at least six of its atoms to a layer, and never to a smaller one or a multiple of that, even where the two lattices match, so it usually meets the face at many different sites. The work of adhesion is the work to part them, or twice the metal's surface energy if that is less. The contact angle follows from it by the Young–Dupré equation.", "method": "r²SCAN+rVV10 with PAW at 450 eV, in the DFT code. The learned potential PET-MAD searched for the face's reconstruction and the film's placing, and DFT relaxed the lowest that it found, with the ceramic's lower half held and the film's outer layers rigid. There is no dipole correction. Each material's crystal and surface energy, and an insulator's band edges, were calculated once beforehand, and aren't among this design's timed runs.", "check_against_measurements": {"summary": "The work of adhesion was compared with published wetting, mostly read at second hand (Harding 1970, Ogino 1973, Li 1992, Gladkikh 2015, and others). Nearly all is of liquid drops, whose works were divided by 0.78, the median ratio of the liquids' measured tensions to the calculated surface energies. On 46 pairs, changes were 0.73 J/m² off, against 0.84 for predicting none, but changes of substrate alone were no better than predicting none, and Fe, Co and Ni on silica came out about 1 J/m² too low. So the least change is supported only for a change of metal. A single contact angle, fitted to all pairs, does better, at 0.60. Pairs that reacted in the laboratory were left out, though some are allowed here, such as Ti on MgO. The angle was not scored, and the height and the barrier are unchecked. Three pairs that were found later, on Y₂O₃ and BaTiO₃, were missed by 0.4 to 0.6 J/m², and leave those figures nearly as they are. Only 16 of the listed crystals were compared, so the rest are unchecked, as are films of Sb, Bi and compounds.", "properties": {"work of adhesion": {"bar": "missed, with an error in a change of 0.73 J/m² where at most 0.45 was allowed, and 73% of signs right where 80% were needed", "least_change_taken_as_resolved": "0.8 J/m²"}}, "failed": {"a work of adhesion's change between two substrates": "an error in a change of 0.68 J/m², against a bar of 0.45 and 0.60 for predicting no change"}}, "warnings": ["The film is perfectly ordered, and none of its elements is let gather at a face. Its contact angle is only formal."], "work_of_adhesion_J_per_m2": 0.31, "work_to_part_J_per_m2": 0.31, "work_to_part_before_sides_relax_J_per_m2": 0.75, "work_to_part_by_PET_MAD_J_per_m2": 0.22, "given_back_as_sides_relax_J_per_m2": {"film": 0.08, "ceramic": 0.36}, "contact_angle_degrees": 148, "metal_surface_energy_J_per_m2": 2.0, "ceramic_surface_energy_mean_of_both_faces_J_per_m2": 0.54, "first_layer_above_highest_ceramic_atom_angstrom": 2.3, "first_layer_to_nearest_ceramic_atom": {"Al–F": {"least_angstrom": 1.94, "mean_angstrom": 2.97, "film_atoms": 6, "film_atoms_near_the_least": 2, "near_means_within_angstrom": 0.35}, "Al–Li": {"least_angstrom": 3.08, "mean_angstrom": 3.18, "film_atoms": 6, "film_atoms_near_the_least": 6, "near_means_within_angstrom": 0.35}, "Ni–F": {"least_angstrom": 3.32, "mean_angstrom": 3.37, "film_atoms": 6, "film_atoms_near_the_least": 6, "near_means_within_angstrom": 0.35}, "Ni–Li": {"least_angstrom": 3.08, "mean_angstrom": 3.24, "film_atoms": 6, "film_atoms_near_the_least": 4, "near_means_within_angstrom": 0.35}}, "in_the_top_angstrom_of_a_cell_of_the_bare_face": "1 F and 1 Li", "area_angstrom2": 71.0, "film_principal_strains": [0.0429, -0.0167], "angle_as_laid_between_film_shortest_in_plane_bond_and_face_shortest_repeat_degrees": 16.7, "k_mesh": [3, 3, 1], "electron_barrier_with_HSE06_edges_eV": 5.63, "ceramic_HSE06_gap_on_its_mesh_eV": 11.8, "barrier_range_over_the_middle_atoms_eV": 0.33, "barrier_definition": "The bulk's HSE06 conduction edge, lined up on the electrostatic potential at the slab's middle atoms, less the slab's r²SCAN+rVV10 Fermi level. The range is the span of those atoms' line-ups. That span is between single sites of a thin, relaxed slab, and isn't the mean's error. In 173 test designs the innermost atoms alone moved the mean by at most about 0.25 eV.", "bulk_HSE06_and_r2SCAN_edges_seconds_on_16_CPUs": 9, "crystals": ["NiAl is indexed in Pm-3m, with a = 2.857 Å, as DFT relaxed it. It started from the Crystallography Open Database's entry 9008802, which PET-MAD relaxed first."], "structure_relaxed_by_PET_MAD": {"cell_angstrom": [[-8.428, 0.0, 0.0], [-2.81, -8.428, 0.0], [0.0, 0.0, 28.029]], "elements": ["F", "F", "F", "F", "F", "F", "F", "F", "F", "Li", "Li", "Li", "Li", "Li", "Li", "Li", "Li", "Li", "F", "F", "F", "F", "F", "F", "F", "F", "F", "Li", "Li", "Li", "Li", "Li", "Li", "Li", "Li", "Li", "F", "F", "F", "F", "F", "F", "F", "F", "F", "Li", "Li", "Li", "Li", "Li", "Li", "Li", "Li", "Li", "F", "F", "F", "F", "F", "F", "F", "F", "F", "Li", "Li", "Li", "Li", "Li", "Li", "Li", "Li", "Li", "F", "F", "F", "F", "F", "F", "F", "F", "F", "Li", "Li", "Li", "Li", "Li", "Li", "Li", "Li", "Li", "Al", "Al", "Al", "Al", "Al", "Al", "Ni", "Ni", "Ni", "Ni", "Ni", "Ni", "Al", "Al", "Al", "Al", "Al", "Al", "Ni", "Ni", "Ni", "Ni", "Ni", "Ni", "Al", "Al", "Al", "Al", "Al", "Al", "Ni", "Ni", "Ni", "Ni", "Ni", "Ni", "Al", "Al", "Al", "Al", "Al", "Al", "Ni", "Ni", "Ni", "Ni", "Ni", "Ni"], "positions_angstrom": [[-7.024, -4.212, 5.5], [-7.024, -1.403, 5.5], [-4.215, -4.212, 5.5], [-4.215, -1.403, 5.5], [-7.024, -7.022, 5.5], [-1.405, -4.212, 5.5], [-1.405, -1.403, 5.5], [-4.215, -7.022, 5.5], [-9.834, -7.022, 5.5], [-8.428, -5.616, 5.559], [-8.428, -2.807, 5.559], [-5.619, -5.616, 5.559], [-5.619, -2.807, 5.559], [-8.428, -8.426, 5.559], [-2.809, -5.616, 5.559], [-2.809, -2.807, 5.559], [-5.619, -8.426, 5.559], [-2.809, -8.426, 5.559], [-8.428, -5.617, 7.512], [-8.428, -2.808, 7.512], [-5.619, -5.617, 7.512], [-5.619, -2.808, 7.512], [-8.428, -8.426, 7.512], [-2.809, -5.617, 7.512], [-2.809, -2.808, 7.512], [-5.619, -8.426, 7.512], [-2.809, -8.426, 7.512], [-7.023, -4.212, 7.5], [-7.023, -1.403, 7.5], [-4.214, -4.212, 7.5], [-4.214, -1.403, 7.5], [-7.023, -7.022, 7.5], [-1.404, -4.212, 7.5], [-1.404, -1.403, 7.5], [-4.214, -7.022, 7.5], [-9.833, -7.022, 7.5], [-7.024, -4.214, 9.497], [-7.024, -1.405, 9.497], [-4.214, -4.214, 9.497], [-4.214, -1.405, 9.497], [-7.024, -7.024, 9.497], [-1.405, -4.214, 9.497], [-1.405, -1.405, 9.497], [-4.214, -7.024, 9.497], [-9.833, -7.024, 9.497], [-8.428, -5.619, 9.497], [-8.428, -2.81, 9.497], [-5.619, -5.619, 9.497], [-5.619, -2.81, 9.497], [-5.619, 0.0, 9.497], [-2.81, -5.619, 9.497], [-2.81, -2.81, 9.497], [-2.81, 0.0, 9.497], [0.0, 0.0, 9.497], [-8.438, -5.633, 11.501], [-8.428, -2.808, 11.496], [-5.602, -5.587, 11.546], [-5.552, -2.814, 11.642], [-5.584, -0.045, 11.554], [-2.846, -5.572, 11.554], [-2.873, -2.8, 11.637], [-2.827, -0.033, 11.548], [0.01, 0.017, 11.501], [-7.039, -4.228, 11.472], [-7.011, -1.39, 11.49], [-4.217, -4.213, 11.37], [-4.212, -1.405, 11.374], [-7.035, -7.043, 11.48], [-1.422, -4.225, 11.491], [-1.39, -1.387, 11.469], [-4.208, -7.003, 11.483], [-9.837, -7.02, 11.468], [-7.086, -4.238, 13.469], [-6.984, -1.386, 13.512], [-4.484, -4.234, 14.296], [-3.94, -1.428, 14.288], [-7.024, -7.079, 13.483], [-9.871, -4.223, 13.511], [-1.342, -1.374, 13.466], [-4.22, -6.974, 13.486], [-9.837, -7.018, 13.476], [-8.432, -5.616, 13.445], [-8.428, -2.806, 13.399], [-5.731, -5.685, 13.497], [-5.83, -2.863, 13.631], [-5.694, 0.103, 13.57], [-2.747, -5.713, 13.576], [-2.586, -2.745, 13.62], [-2.702, 0.063, 13.501], [-0.005, 0.005, 13.447], [-13.076, -4.26, 16.179], [-9.369, -5.634, 16.526], [-14.042, -7.05, 16.513], [-10.288, -8.464, 16.524], [-15.012, -9.832, 16.174], [-8.422, -2.834, 16.537], [-6.09, -2.162, 16.663], [-10.756, -3.505, 16.66], [-7.016, -4.94, 16.628], [-11.694, -6.365, 16.652], [-7.964, -7.736, 16.651], [-12.644, -9.164, 16.627], [-6.544, -3.553, 18.526], [-11.239, -4.938, 18.514], [-7.481, -6.341, 18.529], [-12.176, -7.76, 18.528], [-8.418, -9.159, 18.516], [-10.304, -2.118, 18.526], [-12.638, -2.835, 18.458], [-8.893, -4.238, 18.573], [-13.563, -5.622, 18.513], [-9.829, -7.05, 18.57], [-14.521, -8.477, 18.517], [-10.764, -9.862, 18.573], [-13.106, -4.241, 20.509], [-9.36, -5.645, 20.509], [-14.042, -7.05, 20.509], [-10.296, -8.455, 20.509], [-14.978, -9.86, 20.509], [-8.423, -2.836, 20.509], [-6.082, -2.134, 20.509], [-10.764, -3.538, 20.509], [-7.018, -4.943, 20.509], [-11.701, -6.348, 20.509], [-7.955, -7.752, 20.509], [-12.637, -9.157, 20.509], [-6.55, -3.538, 22.529], [-11.232, -4.943, 22.529], [-7.486, -6.348, 22.529], [-12.169, -7.752, 22.529], [-8.423, -9.157, 22.529], [-10.296, -2.134, 22.529], [-12.637, -2.836, 22.529], [-8.891, -4.241, 22.529], [-13.574, -5.645, 22.529], [-9.828, -7.05, 22.529], [-14.51, -8.455, 22.529], [-10.764, -9.86, 22.529]]}, "structure_relaxed_by_DFT": {"cell_angstrom": [[-8.428, 0.0, 0.0], [-2.81, -8.428, 0.0], [0.0, 0.0, 28.029]], "elements": ["F", "F", "F", "F", "F", "F", "F", "F", "F", "Li", "Li", "Li", "Li", "Li", "Li", "Li", "Li", "Li", "F", "F", "F", "F", "F", "F", "F", "F", "F", "Li", "Li", "Li", "Li", "Li", "Li", "Li", "Li", "Li", "F", "F", "F", "F", "F", "F", "F", "F", "F", "Li", "Li", "Li", "Li", "Li", "Li", "Li", "Li", "Li", "F", "F", "F", "F", "F", "F", "F", "F", "F", "Li", "Li", "Li", "Li", "Li", "Li", "Li", "Li", "Li", "F", "F", "F", "F", "F", "F", "F", "F", "F", "Li", "Li", "Li", "Li", "Li", "Li", "Li", "Li", "Li", "Al", "Al", "Al", "Al", "Al", "Al", "Ni", "Ni", "Ni", "Ni", "Ni", "Ni", "Al", "Al", "Al", "Al", "Al", "Al", "Ni", "Ni", "Ni", "Ni", "Ni", "Ni", "Al", "Al", "Al", "Al", "Al", "Al", "Ni", "Ni", "Ni", "Ni", "Ni", "Ni", "Al", "Al", "Al", "Al", "Al", "Al", "Ni", "Ni", "Ni", "Ni", "Ni", "Ni"], "positions_angstrom": [[-7.024, -4.212, 5.5], [-7.024, -1.403, 5.5], [-4.215, -4.212, 5.5], [-4.215, -1.403, 5.5], [-7.024, -7.022, 5.5], [-1.405, -4.212, 5.5], [-1.405, -1.403, 5.5], [-4.215, -7.022, 5.5], [-9.834, -7.022, 5.5], [-8.428, -5.616, 5.559], [-8.428, -2.807, 5.559], [-5.619, -5.616, 5.559], [-5.619, -2.807, 5.559], [-8.428, -8.426, 5.559], [-2.809, -5.616, 5.559], [-2.809, -2.807, 5.559], [-5.619, -8.426, 5.559], [-2.809, -8.426, 5.559], [-8.428, -5.617, 7.512], [-8.428, -2.808, 7.512], [-5.619, -5.617, 7.512], [-5.619, -2.808, 7.512], [-8.428, -8.426, 7.512], [-2.809, -5.617, 7.512], [-2.809, -2.808, 7.512], [-5.619, -8.426, 7.512], [-2.809, -8.426, 7.512], [-7.023, -4.212, 7.5], [-7.023, -1.403, 7.5], [-4.214, -4.212, 7.5], [-4.214, -1.403, 7.5], [-7.023, -7.022, 7.5], [-1.404, -4.212, 7.5], [-1.404, -1.403, 7.5], [-4.214, -7.022, 7.5], [-9.833, -7.022, 7.5], [-7.024, -4.214, 9.497], [-7.024, -1.405, 9.497], [-4.214, -4.214, 9.497], [-4.214, -1.405, 9.497], [-7.024, -7.024, 9.497], [-1.405, -4.214, 9.497], [-1.405, -1.405, 9.497], [-4.214, -7.024, 9.497], [-9.833, -7.024, 9.497], [-8.428, -5.619, 9.497], [-8.428, -2.81, 9.497], [-5.619, -5.619, 9.497], [-5.619, -2.81, 9.497], [-5.619, 0.0, 9.497], [-2.81, -5.619, 9.497], [-2.81, -2.81, 9.497], [-2.81, 0.0, 9.497], [0.0, 0.0, 9.497], [-8.437, -5.634, 11.46], [-8.428, -2.81, 11.456], [-5.601, -5.589, 11.501], [-5.557, -2.818, 11.581], [-5.584, -0.045, 11.501], [-2.844, -5.576, 11.501], [-2.87, -2.804, 11.58], [-2.826, -0.034, 11.5], [0.01, 0.013, 11.46], [-7.033, -4.225, 11.475], [-7.003, -1.391, 11.497], [-4.214, -4.213, 11.396], [-4.214, -1.409, 11.396], [-7.036, -7.047, 11.49], [-1.424, -4.23, 11.496], [-1.394, -1.396, 11.474], [-4.202, -7.003, 11.489], [-9.833, -7.024, 11.489], [-7.084, -4.241, 13.402], [-6.982, -1.393, 13.452], [-4.479, -4.235, 14.252], [-3.947, -1.413, 14.25], [-7.021, -7.082, 13.424], [-9.872, -4.23, 13.451], [-1.341, -1.381, 13.401], [-4.216, -6.975, 13.425], [-9.833, -7.024, 13.432], [-8.426, -5.623, 13.457], [-8.426, -2.81, 13.399], [-5.727, -5.682, 13.506], [-5.833, -2.864, 13.691], [-5.676, 0.086, 13.635], [-2.755, -5.707, 13.638], [-2.587, -2.761, 13.685], [-2.701, 0.053, 13.505], [-0.002, 0.003, 13.458], [-13.066, -4.257, 16.183], [-9.364, -5.632, 16.542], [-14.044, -7.047, 16.531], [-10.295, -8.465, 16.542], [-15.024, -9.834, 16.183], [-8.424, -2.834, 16.541], [-6.087, -2.167, 16.684], [-10.762, -3.5, 16.682], [-6.999, -4.928, 16.66], [-11.695, -6.358, 16.685], [-7.964, -7.737, 16.686], [-12.66, -9.17, 16.658], [-6.543, -3.548, 18.536], [-11.237, -4.933, 18.522], [-7.478, -6.338, 18.538], [-12.18, -7.759, 18.537], [-8.422, -9.163, 18.523], [-10.306, -2.121, 18.535], [-12.639, -2.834, 18.491], [-8.892, -4.234, 18.582], [-13.56, -5.612, 18.536], [-9.83, -7.048, 18.58], [-14.527, -8.485, 18.536], [-10.767, -9.863, 18.582], [-13.107, -4.239, 20.508], [-9.361, -5.644, 20.508], [-14.043, -7.049, 20.508], [-10.297, -8.453, 20.508], [-14.98, -9.858, 20.508], [-8.424, -2.834, 20.508], [-6.083, -2.132, 20.508], [-10.766, -3.537, 20.508], [-7.02, -4.941, 20.508], [-11.702, -6.346, 20.508], [-7.956, -7.751, 20.508], [-12.639, -9.156, 20.508], [-6.551, -3.537, 22.528], [-11.234, -4.941, 22.528], [-7.488, -6.346, 22.528], [-12.17, -7.751, 22.528], [-8.424, -9.156, 22.528], [-10.297, -2.132, 22.528], [-12.639, -2.834, 22.528], [-8.893, -4.239, 22.528], [-13.575, -5.644, 22.528], [-9.829, -7.049, 22.528], [-14.512, -8.453, 22.528], [-10.766, -9.858, 22.528]]}, "notes_on_the_results": {"warnings": ["The ceramic's top, from which the height is taken, is at its highest F, and 0.77 Å above the bare face's. Of the atoms in its outer 1 Å, 2 of 9 F have risen by 0.76 to 0.77 Å and 4 of 9 Li have risen by 0.21 to 0.26 Å. The rest have kept their heights within 0.1 Å."]}, "run_times": ["search of a film's placings with PET-MAD (138 atoms): 104 s on 16 vCPUs (Intel Xeon).", "r²SCAN+rVV10 relaxation of a slab, 5 runs (48 to 138 atoms): 35 to 419 s each on 16 vCPUs (AMD EPYC, Intel Xeon).", "r²SCAN+rVV10 levels of a slab (138 atoms): 64 s on 16 vCPUs (AMD EPYC)."]}